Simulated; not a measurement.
{"formula": "Sr4Zn3Sb8", "space_group": "I-42m", "property": "Mössbauer parameters", "of": {"nucleus": "121Sb"}, "method": {"name": "r²SCAN+rVV10", "program": "dft", "known_error": "In our tests its isomer shifts missed 16 measured ones by 0.5 mm/s on average, and its quadrupole couplings missed 83 measured ones of various elements, three of them Sb's, by 10% in the median."}, "notes": ["The parameters are for atoms at rest. Velocities are for the γ ray of 37.13 keV. The coupling is eQVzz, for the ground level's tabulated quadrupole moment Q of −543 mb (Stone, IAEA, INDC(NDS)-0833, 2021). A site's number counts its element's sites in the structure's order.", "The isomer shift is against InSb, from the density at the nucleus by a straight line that is fitted to the measured shifts of 16 sites. In our tests that line put InSb itself at +0.47 mm/s, and not at zero. How well it ranks similar crystals hasn't been tested.", "Spin–orbit coupling is left out, which can move the gradients at and beside Sb. In our tests it moved some heavy elements' by next to nothing, and Bi's in Bi₂Se₃ by over half."], "values": {"sites": {"Sb1": {"isomer_shift_mm_per_s": -1.54, "quadrupole_coupling_mm_per_s": 17.43, "Vzz_1e21_V_per_m2": -39.8, "asymmetry": 0, "Vzz_axis": "along c"}, "Sb2": {"isomer_shift_mm_per_s": -1.56, "quadrupole_coupling_mm_per_s": 17.95, "Vzz_1e21_V_per_m2": -40.9, "asymmetry": 0.0, "Vzz_axis": "along c"}, "Sb3": {"isomer_shift_mm_per_s": 0.71, "quadrupole_coupling_mm_per_s": 3.41, "Vzz_1e21_V_per_m2": -7.77, "asymmetry": 0.01, "Vzz_axis": "at 66° to its shortest bond (to Zn)"}}, "mean_isomer_shift_mm_per_s": -0.42}, "structure": {"cell": {"a": 6.158, "c": 22.743}, "sites": [["Sr", "8i", 0.2463, 0.2463, 0.127], ["Zn", "2a", 0, 0, 0], ["Zn", "4c", 0, 0.5, 0], ["Sb", "4d", 0, 0.5, 0.25], ["Sb", "4e", 0, 0, 0.2512], ["Sb", "8i", 0.2455, 0.2455, 0.4305]], "relaxed_in": "r²SCAN+rVV10", "starting_structure": "a calculated one, made by putting other elements into a structure from the Materials Project or the Crystallography Open Database and relaxing it with the learned potential PET-OMat"}, "ground_state": {"method": "r²SCAN+rVV10", "program": "dft", "energy_above_hull_meV_per_atom": 43, "magnetic_order": "none"}, "notes_on_the_results": {"notes": ["By Löwdin's projections, Sb1's valence shell holds 1.66 s and 3.37 p electrons, of which the p orbital along the axis of Vzz holds 1.42 electrons, and the two across it 0.98 each on average; Sb2's valence shell holds 1.66 s and 3.37 p electrons, of which the p orbital along the axis of Vzz holds 1.42 electrons, and the two across it 0.97 each on average; Sb3's valence shell holds 1.60 s and 4.15 p electrons, of which the p orbital along the axis of Vzz holds 1.40 electrons, and the two across it 1.38 each on average. These counts move charge from anions to cations, so they compare only between sites with like neighbours, and to about 0.03 electron. In our tests such counts followed large changes of a gradient, but not always those of about 10%. In a few test crystals an s electron was worth about −19 mm/s of shift, and a p electron +1."]}, "run_times": {"this_property": ["r²SCAN+rVV10 single point with electric field gradients, 2 runs (15 atoms): 34 s (243 k-points) and 40 s (512 k-points) on 16 vCPUs (AMD EPYC).", "r²SCAN+rVV10 single point (15 atoms, 243 k-points): 34 s on 16 vCPUs (AMD EPYC).", "Together these used 29 vCPU-minutes."]}}